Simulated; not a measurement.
{"formula": "Ni2Te3", "space_group": "R-3m", "property": "relaxed structure and formation energy", "method": {"name": "r²SCAN+rVV10", "program": "dft", "known_error": "On layered crystals in our tests, it missed measured formation enthalpies by 0.08 eV per atom and volumes by 1.9% on average. Its competing phases and elements may have used any of our builds. Put on one zero, their energies agreed within 0.13 meV per atom in nine of ten, but about one magnetic run in fifty ended in another state."}, "notes": ["A learned potential took the relaxation's first steps, and DFT finished it. No distortion of lower symmetry was looked for, except any that an order of spins or orbitals brings, so the crystal may be unstable against one.", "The values with spin–orbit coupling rest on a further run, with no atom moved. All the others leave it out.", "The hull is built from a list of measured and predicted phases of these elements, in the same method. Most of those were relaxed by a learned potential and then loosely by DFT, which in a few left the potential's cell as it was.", "In our tests the cohesive energies of 22 transition metals missed by 0.4 eV per atom on average, and a compound carries its elements' errors in proportion.", "The states at the Fermi level are averaged over about 0.1 eV.", "A label such as Ni1 counts that element's sites, in the structure's order.", "The formation energy is relative to ferromagnetic fcc Ni and trigonal Te.", "Our list of phases has no other structure of this formula, so none was compared."], "values": {"formation_energy_eV_per_atom": -0.204, "energy_above_hull_meV_per_atom": 31, "cohesive_energy_eV_per_atom": 3.67, "band_gap_eV": 0.0, "states_at_fermi_level_per_eV_per_atom": 0.53, "unenhanced_sommerfeld_coefficient_mJ_per_K2_per_mol_of_atoms": 1.24, "density_g_per_cm3": 7.76, "volume_Å3_per_atom": 21.42, "magnetic_order": "none", "formation_energy_with_spin_orbit_eV_per_atom": -0.2, "band_gap_with_spin_orbit_eV": 0.0, "states_at_fermi_level_with_spin_orbit_per_eV_per_atom": 0.56, "dimensions_of_bonding": 2, "is_polar": false, "nearest_neighbours_Å": {"Ni–Ni": 2.46, "Ni–Te": 2.49}, "neighbours": {"Ni1": "6 Te (3 at 2.56 and 3 at 2.57 Å) [NiTe₆ octahedron, angles 83 to 97°]", "Ni2": "3 Ni at 2.46 Å and 3 Te at 2.49 Å [3 more Te at 3.14 Å]", "Te1": "3 Ni at 2.57 Å", "Te2": "3 Ni at 2.56 Å", "Te3": "3 Ni at 2.49 Å"}, "lowest_mixture_of_other_formulas": [{"formula": "Ni3Te4", "space_group": "Fd-3m", "share_of_atoms": 0.7, "formation_energy_eV_per_atom": -0.23, "structure_is_by_analogy": true}, {"formula": "NiTe2", "space_group": "P-3m1", "share_of_atoms": 0.3, "formation_energy_eV_per_atom": -0.245, "structure_is_from": "the Materials Project"}], "energy_above_that_mixture_meV_per_atom": 31}, "measured": ["Measured on NiTe1.5 (alloy): density 7.87 g/cm³ (powder, X-ray density)."], "structure": {"cell": {"a": 3.834, "c": 50.464}, "sites": [["Ni", "6c", 0, 0, 0.0526], ["Ni", "6c", 0, 0, 0.156], ["Te", "6c", 0, 0, 0.2548], ["Te", "6c", 0, 0, 0.3603], ["Te", "6c", 0, 0, 0.4667]], "relaxed_in": "r²SCAN+rVV10", "before_relaxation": {"source": "a calculated one, made by putting other elements into a structure from the Materials Project or the Crystallography Open Database and relaxing it with the learned potential PET-OMat", "space_group": "R-3m", "cell": {"a": 3.857, "c": 50.966}, "sites": [["Ni", "6c", 0, 0, 0.0518], ["Ni", "6c", 0, 0, 0.1561], ["Te", "6c", 0, 0, 0.2555], ["Te", "6c", 0, 0, 0.3592], ["Te", "6c", 0, 0, 0.4668]]}}, "notes_on_the_results": {"notes": ["Through its 6 Te, Ni1 shares edges with 6 Ni. Through its 3 Te, Ni2 shares corners with 6 Ni (Ni–Te–Ni 101°).", "The strongest bonds, judged by their lengths, form layers, and the shortest contact between those is Te–Te at 3.51 Å.", "The relaxed crystal is itself among the listed phases, one built by analogy with a form of Pt₂Te₃.", "No lower state came from starting with parallel or opposed spins."]}, "run_times": {"relaxation_and_ground_state": ["r²SCAN+rVV10 single point, 10 runs (10 atoms): from 10 s (196 k-points, light settings) to 28 s (196 k-points, spin-polarised, light settings) on 4 vCPUs (AMD EPYC), summing to 2.9 min.", "r²SCAN+rVV10 single point, 5 runs (20 atoms, spin-polarised, light settings): from 15 s (100 k-points) to 31 s (98 k-points) on 16 vCPUs (AMD EPYC), summing to 1.8 min.", "r²SCAN+rVV10 relaxation, 2 runs (10 atoms): 11 s (200 k-points, 6 steps) and 12 s (484 k-points, 4 steps) on 16 vCPUs (AMD EPYC).", "r²SCAN+rVV10 single point with band energies (10 atoms, 200 k-points, bands at 148 k-points): 11 s on 16 vCPUs (AMD EPYC).", "r²SCAN+rVV10 single point with density of states (10 atoms, 121 k-points, 968-point k-mesh for the density of states): 10 s on 16 vCPUs (AMD EPYC).", "r²SCAN+rVV10+SOC single point with density of states (10 atoms, 121 k-points, 968-point k-mesh for the density of states): 32 s on 16 vCPUs (AMD EPYC).", "Together these used 60 vCPU-minutes."]}}